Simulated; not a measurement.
{"formula": "RbDy2CuSe4", "space_group": "Cmcm", "property": "refractive index and optical absorption", "method": {"name": "r²SCAN+rVV10 by independent particles, moved to HSE06's gap, without excitons, local fields, phonons or spin–orbit coupling", "program": "our DFT code"}, "notes": ["The 4f electrons of Dy are held in the core, so every transition from or to them is missing, and the real crystal can absorb light below these onsets.", "The onsets share the error of HSE06's gap. In our tests on 80 compounds of Cu or Ag, HSE06 missed the measured gap by 0.35 eV on average, and was usually too narrow.", "Coordinates of k are in the reciprocal axes of the conventional cell.", "The remaining notes are on the crystal's structure and ground state.", "Dy is calculated as trivalent, with its 4f electrons held in the core, so their moment and levels are left out. Its PAW file is pslibrary's, regenerated with an added f projector that was set by agreement with VASP.", "r²SCAN+rVV10 puts Cu's and Ag's filled d levels too high, so such a compound's gap is typically 0.6 to 1.1 eV too narrow, and can close."], "caution": "Some of these results are doubtful; see the notes after them.", "structure": {"cell": {"a": 4.098, "b": 14.102, "c": 14.247}, "sites": [["Rb", "4c", 0, 0.1102, 0.25], ["Dy", "8f", 0, 0.3657, 0.0635], ["Cu", "4c", 0, 0.837, 0.25], ["Se", "4a", 0, 0, 0], ["Se", "4c", 0, 0.4302, 0.25], ["Se", "8f", 0, 0.2632, 0.6102]], "relaxed_in": "r²SCAN+rVV10", "starting_structure": "a measured one from the Crystallography Open Database"}, "values": {"refractive_index_at_long_wavelengths": 2.5, "electronic_permittivity": 6.26, "refractive_index_at_589_nm": 2.74, "refractive_index_at_589_nm_by_polarisation": {"along a": 2.77, "along b": 2.66, "along c": 2.78}, "birefringence_at_long_wavelengths": 0.116, "birefringence_at_589_nm": 0.12, "abbe_number": null, "onset_of_direct_absorption_at_1_per_μm_eV": 2.09, "onset_above_band_gap_eV": 0.42, "onset_of_direct_absorption_at_10_per_μm_eV": 3.41, "direct_absorption_at_589_nm_per_μm": 1.1, "efficiency_of_an_ideal_solar_cell_0.5_μm_thick_by_direct_absorption_percent": 12.7}, "ground_state": {"method": "r²SCAN+rVV10", "program": "our DFT code", "energy_above_hull_meV_per_atom": 0, "magnetic_order_without_4f_moments": "none"}, "notes_on_the_results": {"notes": ["Every transition is moved up by 0.69 eV, which makes the least direct gap 1.91 eV, as in HSE06. The band gap in HSE06 is 1.68 eV, and without phonons nothing is absorbed between the two.", "The transition across r²SCAN+rVV10's least direct gap, at the zone-boundary point k = (0, 1, 0), is forbidden or nearly so: its Kane energy 2|p|²/m is under 0.01 eV. The first transition at that point whose mean Kane energy is 1 eV or more lies 1.52 eV higher.", "Some polarisation reaches 1 per μm at 2.07 eV, and at 3.19 eV all of them do, a spread of 1.13 eV. By axis, it is first reached at 2.11 eV along a, 2.07 eV along b and 3.19 eV along c. In between, the strongest absorption falls back to 1.1 per μm, at 2.90 eV.", "Up to 9 eV, the mean ε₂, smoothed, has peaks of 0.33 at 2.3 eV, 9.2 at 4.0 eV, 6.9 at 6.0 eV and 7.0 at 8.1 eV.", "Light of 589 nm lies above the direct gap, so the index there is the real part of a complex one, which we haven't tested and which can change fast with the wavelength. The mean index rises by 0.1184 from 656 to 486 nm, for an Abbe number of 14.7, which doesn't count, since the crystal absorbs at or near those wavelengths.", "Sunlight (AM1.5G) offers 23.2 mA/cm² above the band gap of 1.68 eV, of which a film 500 nm thick on a mirror, with no reflection at its front, absorbs 10.2 by direct transitions. With only the radiative loss of a perfect absorber with that gap, a film's efficiency would be 12.7%."], "on_the_method": {"known_error": "We have no test with 4f electrons held in the core, and in our tests on 54 other crystals with direct gaps over 1.2 eV, it missed the refractive index measured below the gap by 3% on average."}}, "run_times": {"this_property": ["Our DFT code, HSE06 single point with band energies (16 atoms, 40 k-points, bands at 2 k-points): 2.9 min on 32 vCPUs (AMD EPYC).", "Our DFT code, r²SCAN+rVV10 single point with independent-particle optics, 2 runs (16 atoms, 48 k-points): 54 s (1 k-point for the optics, 45 empty bands) and 14 min (95 empty bands) on 4 vCPUs (AMD EPYC).", "Together these used 2.5 vCPU-hours."]}}